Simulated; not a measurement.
{"formula": "AuSn4", "space_group": "I4_1/a", "property": "phonon-limited electrical resistivity", "method": {"name": "An attempt at harmonic phonons and their coupling to the electrons by linear response in PBEsol, with spin–orbit coupling, and then at the Boltzmann equation, whose result our own script scales to the converged plasma energy", "program": "dft"}, "notes": ["The second relaxation has no spin–orbit coupling.", "It's in PBEsol since we don't run r²SCAN's linear response with spin–orbit coupling.", "The remaining notes are on the crystal's structure and ground state.", "r²SCAN puts grey tin, the reference for Sn, about 0.1 eV per atom too far below white tin, the metal (against the real difference in Mehl et al., arXiv:2010.07168). So a metal's formation energy can be about 0.1 eV too high for each Sn atom, as our fit to measured intermetallics also finds, with a wide scatter. That changes its energy above the hull only where elemental Sn is a competing phase."], "caution": "Some of these results are doubtful; see the notes after them.", "structure": {"origin_choice": 2, "cell": {"a": 6.309, "c": 13.118}, "sites": [["Au", "4a", 0, 0.25, 0.125], ["Sn", "16f", 0.186, 0.0258, 0.7171]], "relaxed_in": "r²SCAN", "starting_structure": "a calculated one from the Alexandria database"}, "values": {"resistivity_300K_microohm_cm": null}, "ground_state": {"method": "r²SCAN", "program": "dft", "energy_above_hull_meV_per_atom": 135, "magnetic_order": "none"}, "notes_on_the_results": {"notes": ["No value is given. Its phonons are real at the calculated wavevectors but come out imaginary between them, as they do in a crystal that is nearly unstable, or on a mesh that is too coarse. There were 2 runs, in which the phonons' mesh, the k-points and the Fermi surface's mesh stood for supercells of the following widths. At 13, 39 and 105 Å, some phonons came out imaginary between the calculated wavevectors, and λ was 1.39. At 17, 35 and 105 Å, some phonons came out imaginary between the calculated wavevectors, and λ was 1.32. No larger mesh was tried, by our limits on a calculation's memory and time.", "The run's numbers follow all the same. They may be far off.", "The DFT code relaxed the crystal again in PBEsol, where its volume is 3.6% smaller, its cell's proportions change by 2% and its atoms move by up to 0.12 Å. Linear response gave its harmonic phonons and their coupling to the electrons, with spin–orbit coupling, on a mesh that stands for a supercell 17 Å wide. The electrons' smearing of 0.4 eV, with which the phonons were calculated, can hide a weak charge-density wave. For the sums over the Fermi surface, the phonons and their coupling were interpolated onto a much denser mesh.", "By the Boltzmann equation, phonons give a perfect crystal 46.7 μΩ cm at 300 K, as the inverse of its mean conductivity. It is 48.9 in the plane of a and b, and 42.9 along c.", "Carriers, in PBEsol: a plasma energy of 5.71 eV, 0.48 states per eV per atom at the Fermi level, and a root mean square speed of 0.81 × 10⁶ m/s. The plasma energy is a root mean square over directions. It is 5.57 in the plane of a and b, and 5.99 along c.", "Scattering: λ = 1.32, and λ_tr = 1.28 with each collision counted by how much it turns the current. Half of λ_tr comes from phonons under 5.0 meV. The lifetime, by Drude's formula, is 3.21 fs.", "In μΩ cm, the resistivity is 1207 λ_tr over the square of the plasma energy in eV, times 0.99 for how fully 300 K excites the phonons, and times 1.00 for the rest: the current favours the states that scatter least, and the bands change within kT of the Fermi level. With only the temperature and the phonons' excitation changed, as in Ziman's formula, it rises by 0.338% per K at 300 K, and falls to 11.0 μΩ cm at 77 K, where that formula errs high. Half of the resistivity at 77 K comes from phonons under 4.7 meV.", "The mean free path, weighted by the current, is 2.94 nm. That is so short that a real crystal's resistivity would begin to saturate, below this value. A square wire 8 nm wide along c, the best of three directions at right angles, would have 54.3 μΩ cm, if its walls scatter every electron diffusely. Wires in other directions may differ: in our two tests on cubic metals, they gave up to 7% more in NiAl, and about twice as much in ReO₃.", "By Drude's formula, the resistivity is scaled from the plasma energy on the Fermi surface's mesh to the converged one. The mean free path isn't scaled, and its change with the mesh isn't given. With an eighth of the points on the mesh for the Fermi surface, the resistivity comes out 1% higher, and the wire's differs by 1%. The full mesh's density of states is within 3% of the converged one. These numbers are from the run at 17, 35 and 105 Å. At q = (0.5, 0, 0.5) in the reciprocal axes of the cell that is given, where a distortion would double the primitive cell, the phonons are merely interpolated, so an instability there could be missed. The usual correction of the interpolated phonons, from a finer mesh of k-points, couldn't be had, so they are interpolated plainly, which can put λ a fifth or more off.", "Its λ is over 1.3, and one so large is often overstated. In our test, three compounds with one got about two to three times the λ that measurements give. The resistivity rises with λ.", "The remaining notes are on the crystal's structure and ground state.", "Another structure of this formula, one from the Materials Project in space group Ccce, lies 48 meV per atom below the crystal."], "on_the_method": {"known_error": "In our tests on 16 heavy metals it gave 0.6 to 1.3 times the measured resistivities, and typically 0.85 times. Those runs had passed the checks that this one failed."}}, "run_times": {"this_property": ["PBEsol single point, 2 runs (10 atoms): 4 s (32 k-points) and 14 s (432 k-points) on 4 vCPUs (AMD EPYC).", "PBEsol relaxation (10 atoms, 144 k-points, 7 steps): 17 s on 4 vCPUs (AMD EPYC).", "PBEsol+SOC DFPT electron–phonon coupling with its ground state, Boltzmann resistivity and Eliashberg equations, 2 runs (10 atoms): 5.9 h (243 k-points, 9-point q-mesh, 4,608-point fine k- and q-mesh) and 14 h (128 k-points, 16-point q-mesh, 3,456-point fine k- and q-mesh) on 60 vCPUs (Intel Xeon).", "Together these used 1191 vCPU-hours."]}}